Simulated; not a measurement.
{"property": "adsorption energy beyond DFT", "adsorbate": "HF", "adsorbate_name": "hydrogen fluoride", "adsorbate_formula": "HF", "surface": "θ-TaN(0001), with a full layer of NH in the places of the next N", "series": ["Adsorption of the hydrides of C, N, O and F on θ-TaN(0001), with a full layer of NH in the places of the next N, changing the element", "Adsorption of the hydrogen halides on θ-TaN(0001), with a full layer of NH in the places of the next N, changing the halogen", "Adsorption of fluorinating gases on θ-TaN(0001), with a full layer of NH in the places of the next N, changing the gas", "Adsorption of HF on NHx-ended nitrides, changing the nitride"], "definition": "The energy of the slab with one adsorbate, less those of the relaxed clean slab and the free adsorbate, so that a negative one means binding. It has no zero-point, thermal or spin–orbit term.", "slab": "The slab was cut from the bulk crystal, with 7 atomic layers, and Ta outermost on both sides. The lowest 3 are held at the bulk's places. Its cell has 48 Ta, 48 N and 12 H, and one adsorbate on one side, which is 1.12 per nm².", "structures": "A value beyond DFT is from single points on r²SCAN+rVV10's lattice and structures, and not at its own minimum. The structure with the adsorbate is the lowest found in which it stays whole, from poses that learned potentials proposed. Its H is near enough to the surface's Ta for a long or partial bond. It donates 1 hydrogen bond.", "methods": {"RPA": "Exact exchange and the RPA's correlation on PBEsol's orbitals, with PAW, cutoffs of 570 eV for the orbitals and 200 eV for the response, and the DFT code's own corrections for that cutoff and for the mesh. It takes the whole slab, without spin, in a cell 26 Å high, with a shifted 2×2 mesh, and the free adsorbate in a box. The slab has Fermi–Dirac smearing of 0.1 eV.", "the functionals": "Plane-wave PAW DFT, with a dipole correction and Gaussian smearing of 0.2 eV, extrapolated to none. r²SCAN+rVV10 relaxed the slabs at a cutoff of 570 eV with a shifted 2×2 mesh, and their energies are single points with a shifted 3×3 mesh. rev-vdW-DF2 and vdW-DF2 each relaxed the lowest structure and its references again, with no search of its own (so a looser form may be lower in it) and with the slab scaled to its own lattice, at 510 eV (570 for vdW-DF2). The free adsorbate is in a box, at Γ with 0.01 eV of smearing. The DFT code's cutoffs are the middle of a smooth edge, and its single points have its search for lower electronic states. The slab's runs have no spin."}, "known_errors": {"beyond DFT": "This sort of face and adsorbate is unchecked against measurements. In tests of convergence alone, a finer mesh or a higher response cutoff moved the RPA by 0.01 eV (1%) on average.", "the functionals": "This sort of face wasn't checked against measurements. On others r²SCAN+rVV10 mostly bound small adsorbates too strongly, with mean errors of 23% for atoms, radicals and CO on bare metals, 31% for other molecules there and 41% on bare conducting compounds. Against the RPA on its own structures, on Cu, Ru, Mo and TiN, r²SCAN+rVV10 bound molecules more strongly by 0.42 eV on average (44%, in 38 cases), and atoms and radicals by 0.45 eV (12%, in 17). rev-vdW-DF2 did so by 21% and 13%. In 70 random cases, two searches that were at least as thorough as this one differed by over 0.05 eV in five (by up to 1.2 eV, or about 50%), and in a sixth only one of them found a minimum with the molecule whole. So a lower structure is missed in a few per cent or more. In 25 cases, 1.3 to 2 times the area moved the energy by 0.02 eV on average (1%), and 0.19 at most. On ten metallic faces two more held layers moved CO's and O's energies by 0.06 eV on average (2%), and by 0.13 at most."}, "notes": ["θ-TaN has the structure of WC, and isn't the usual hexagonal phase, ε. Barrier films are mostly cubic or amorphous. The full, ordered layer is an idealised ending."], "adsorption_energy_eV": {"RPA": -0.33, "r²SCAN+rVV10": -0.48, "rev-vdW-DF2": -0.39, "vdW-DF2": -0.32}, "agreement": "All the methods agree on the sign.", "structure": {"about": "In Å, from the slab's nearest atom, with z along the outward normal.", "cell_ang": [[10.15, 0.0, 0.0], [-5.075, 8.79, 0.0], [0.0, 0.0, 28.0]], "adsorbate": ["F -0.93 -1.62 1.40", "H -0.93 -1.61 0.46"], "nearest_atoms_of_the_slab": ["H 0.00 0.00 0.00", "H -2.80 -1.63 0.00", "H -0.01 -3.24 0.00", "N -0.08 -0.15 -1.00", "N -2.65 -1.63 -1.00", "N -0.09 -3.11 -1.00", "Ta -0.94 -1.63 -2.22", "H 2.45 -1.62 0.00", "H -2.63 1.31 0.00", "H -2.63 -4.55 0.00", "N -2.64 1.31 -1.01", "N 2.45 -1.63 -1.01", "N -2.64 -4.56 -1.01"]}, "run_times": ["the RPA on PBEsol's orbitals, in the DFT code, 2 runs (108 to 110 atoms): 184 to 190 s each on one H200.", "the RPA on PBEsol's orbitals, in the DFT code (2 atoms): 12 s on one H100."]}